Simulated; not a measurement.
{"formula": "Rb2Mg2S3", "space_group": "C2/m", "property": "electric field gradients and quadrupole couplings", "method": {"name": "r²SCAN+rVV10", "program": "dft", "known_error": "In our tests on 74 crystals, 83 quadrupole couplings of various elements lay typically 10% from the measured ones, and within 25% four times in five, though small ones can be far off."}, "notes": ["The gradients are for atoms at rest. Vzz is the tensor's principal value of largest size. A coupling is the size of eQVzz/h, for the isotope's tabulated quadrupole moment Q (Stone, IAEA, INDC(NDS)-0833, 2021). A site's number counts its element's sites in the structure's order.", "The remaining notes are on the crystal's structure and ground state.", "The gap in r²SCAN+rVV10 is typically 20 to 30% too narrow, by our tests."], "caution": "Some of these results are doubtful; see the notes after them.", "structure": {"cell": {"a": 13.656, "b": 4.108, "c": 8.117, "beta": 123.34}, "sites": [["Rb", "4i", 0.4353, 0, 0.6491], ["Mg", "4i", 0.1921, 0, 0.071], ["S", "2a", 0, 0, 0], ["S", "4i", 0.1923, 0, 0.7621]], "relaxed_in": "r²SCAN+rVV10", "starting_structure": "a calculated one from the Alexandria database"}, "values": {"sites": {"Rb": {"Vzz_1e21_V_per_m2": 6.14, "asymmetry": 0.57, "isotope": "87Rb", "quadrupole_coupling_size_MHz": 19.8, "highest_NQR_line_MHz": 10.4}, "Mg": {"Vzz_1e21_V_per_m2": -0.94, "asymmetry": 0.89, "Vzz_axis": "towards a neighbouring S", "isotope": "25Mg", "quadrupole_coupling_size_MHz": 4.54, "highest_NQR_line_MHz": 1.22}, "S1": {"Vzz_1e21_V_per_m2": 5.09, "asymmetry": 0.65, "isotope": "33S", "quadrupole_coupling_size_MHz": 8.54, "highest_NQR_line_MHz": 4.56}, "S2": {"Vzz_1e21_V_per_m2": -1.96, "asymmetry": 0.67, "isotope": "33S", "quadrupole_coupling_size_MHz": 3.28, "highest_NQR_line_MHz": 1.76}}}, "ground_state": {"method": "r²SCAN+rVV10", "program": "dft", "energy_above_hull_meV_per_atom": 12, "magnetic_order": "none"}, "notes_on_the_results": {"notes": ["Where the asymmetry is near 1, Vzz's sign and axis say little."]}, "run_times": {"this_property": ["r²SCAN+rVV10 single point with electric field gradients (7 atoms, 225 k-points): 22 s on 4 vCPUs (Intel Xeon)."]}}